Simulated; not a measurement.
{"formula": "Pb2VO2F5", "space_group": "P-1", "property": "electronic permittivity and Born charges", "method": {"name": "HSE06 perturbation theory, with the ions held, on the structure from r²SCAN", "program": "dft", "known_error": "In our tests of HSE06 on 19 crystals without moments, the electronic permittivity was typically 2% from the measured one, and at worst 35% too low."}, "notes": ["The indices and the reflectance, at normal incidence, hold well below the gap and above the vibrations, and the polarisability is by Clausius and Mossotti's relation. A single permittivity is a mean over directions, and the single index and the reflectance follow from the mean electronic permittivity. The principal indices are listed lowest first, and the birefringence is their spread.", "Tensors have x along a and y in the plane of a and b, and a Born tensor is that of the atom at its site's listed position, with a row for each direction of the field. An element's sites are numbered in the structure's order.", "The structure's stability wasn't tested in HSE06.", "The values leave out spin–orbit coupling.", "The remaining notes are on the crystal's structure and ground state.", "In our tests on thirteen oxides of pentavalent V, the gap in r²SCAN was from 13% narrower than the measured one to 30% wider, and more often wider."], "structure": {"cell": {"a": 5.738, "b": 7.319, "c": 8.232, "alpha": 100.53, "beta": 109.45, "gamma": 109.98}, "sites": [["Pb", "2i", 0.0133, 0.241, 0.3899], ["Pb", "2i", 0.2976, 0.7892, 0.2382], ["V", "2i", 0.3907, 0.3091, 0.0929], ["O", "2i", 0.0855, 0.2336, 0.0904], ["O", "2i", 0.4697, 0.8236, 0.8021], ["F", "2i", 0.1405, 0.5981, 0.4105], ["F", "2i", 0.2678, 0.015, 0.4959], ["F", "2i", 0.2715, 0.149, 0.851], ["F", "2i", 0.2863, 0.5225, 0.9563], ["F", "2i", 0.452, 0.4489, 0.703]], "relaxed_in": "r²SCAN", "starting_structure": "a measured one from the Crystallography Open Database"}, "values": {"electronic_permittivity": 3.45, "refractive_index": 1.86, "principal_refractive_indices": [1.793, 1.837, 1.939], "birefringence": 0.145, "reflectance_below_the_gap": 0.09, "electronic_polarisability_Å3_per_formula_unit": 15.5, "electronic_permittivity_tensor": [[3.69, -0.12, 0.09], [-0.12, 3.31, -0.11], [0.09, -0.11, 3.34]], "born_charges_e": [{"site": "Pb1", "mean": 3.44, "tensor": [[3.53, -0.12, -0.14], [-0.24, 3.43, -0.11], [0.05, 0.13, 3.35]]}, {"site": "Pb2", "mean": 3.35, "tensor": [[3.24, -0.12, 0.14], [0.17, 3.26, -0.09], [-0.23, -0.15, 3.56]]}, {"site": "V", "mean": 4.34, "tensor": [[5.01, -0.47, 0.1], [-0.53, 3.9, 0.12], [0.08, -0.05, 4.1]]}, {"site": "O1", "mean": -1.74, "tensor": [[-3.17, -0.7, 0.16], [-0.17, -0.64, 0.1], [-0.17, 0.01, -1.42]]}, {"site": "O2", "mean": -1.89, "tensor": [[-2.13, 1.26, -1.22], [0.83, -2.11, 0.73], [-0.99, 0.79, -1.42]]}, {"site": "F1", "mean": -1.59, "tensor": [[-1.26, 0.01, 0.59], [-0.13, -2.18, 0.36], [0.76, 0.21, -1.33]]}, {"site": "F2", "mean": -1.7, "tensor": [[-1.61, 0.03, -0.22], [0.03, -1.62, -0.05], [-0.1, -0.02, -1.86]]}, {"site": "F3", "mean": -1.38, "tensor": [[-1.12, 0.02, 0.53], [-0.06, -0.95, -0.47], [0.47, -0.54, -2.08]]}, {"site": "F4", "mean": -1.46, "tensor": [[-1.56, -0.2, 0.18], [-0.27, -1.67, 0.14], [0.23, 0.24, -1.16]]}, {"site": "F5", "mean": -1.37, "tensor": [[-0.93, 0.3, -0.12], [0.38, -1.42, -0.73], [-0.09, -0.64, -1.75]]}]}, "ground_state": {"method": "r²SCAN", "program": "dft", "energy_above_hull_meV_per_atom": 0, "magnetic_order": "none"}, "run_times": {"this_property": ["HSE06 single point (20 atoms, 3×3×3 k-mesh): 14 s on 16 vCPUs (AMD EPYC).", "HSE06 DFPT permittivity and Born charges with their ground state (20 atoms, 3×3×3 k-mesh, further k-points of its own for the field's response): 2.5 min on 32 vCPUs (Intel Xeon).", "Together these used 84 vCPU-minutes."]}}